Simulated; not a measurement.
{"formula": "SrCuMnSe3", "space_group": "P2_1/m", "property": "lattice thermal conductivity", "of": {"temperature_K": 300}, "method": {"name": "harmonic phonons by finite displacements in r²SCAN", "program": "Our DFT code for the forces and phonopy 4.13 for the interpolation, with our own scripts for the force constants and sums", "known_error": "In our tests of r²SCAN, 11 of 136 crystals with a measured structure had an imaginary mode, and in 7 crystals whose lowest mode was at 20i to 73i cm⁻¹, VASP's lay within 9 cm⁻¹ of it."}, "notes": ["The electrons are smeared by 0.15 eV, which weakens any anomaly that comes from the Fermi surface.", "The k-points can move a metal's low modes far: in our tests a denser mesh raised one by half in one metal, and made a large imaginary one real in another.", "Wavevectors q are in the reciprocal axes of the conventional cell.", "The remaining notes are on the crystal's structure and ground state.", "Without a U, r²SCAN can turn an insulating sulfide or selenide with moments into a metal, as r²SCAN did GaV₄S₈ in our tests, though most such metals had no gap in HSE06 either.", "r²SCAN can give a metal moments that are too large, or that the real one lacks, and can choose the wrong order."], "caution": "Some of these results are doubtful; see the notes after them.", "values": {"conductivity_W_per_m_K": null}, "structure": {"cell": {"a": 8.114, "b": 3.979, "c": 8.784, "beta": 106.17}, "sites": [["Sr", "2e", 0.1993, 0.25, 0.243], ["Cu", "2e", 0.0773, 0.25, 0.5842], ["Mn", "2e", 0.6746, 0.25, 0.1519], ["Se", "2e", 0.1091, 0.25, 0.8681], ["Se", "2e", 0.551, 0.25, 0.8512], ["Se", "2e", 0.7608, 0.25, 0.4588]], "relaxed_in": "r²SCAN", "starting_structure": "a calculated one from the Alexandria database"}, "ground_state": {"method": "r²SCAN", "program": "our DFT code", "energy_above_hull_meV_per_atom": 64, "magnetic_order": "ferromagnetic"}, "notes_on_the_results": {"notes": ["No conductivity was calculated, since the Boltzmann equation needs every phonon to be real.", "The imaginary modes weren't calculated again with more k-points, although too few can make one where the bands are steep.", "There are imaginary modes at 2 of the 8 wavevectors that were calculated. The lowest calculated mode is 46i cm⁻¹ at q = (1/2, 0, 0). It has 77% of its kinetic energy on Se and 18% on Sr, and moves the atoms mostly along b. Se moves furthest. So in r²SCAN the crystal would distort at 0 K, but that functional can invent such a mode in a magnetic metal. In our test it gave a stable ferromagnet (hcp Co) a mode of about 250i cm⁻¹ in two codes, where PBEsol has a real one at 266 cm⁻¹."]}, "run_times": {"this_property": ["Our DFT code, r²SCAN single point, 97 runs (spin-polarised): from 48 s (12 atoms, 288 k-points) to 6.7 min (24 atoms, 144 k-points) on 16 vCPUs, summing to 6.2 h.", "phonopy, phonon spectrum and thermal properties from given force constants (12 atoms): 2 s on 4 vCPUs (Intel Xeon).", "phonopy, phonon density of states from given force constants (12 atoms): 2 s on 4 vCPUs (Intel Xeon).", "Together these used 100 vCPU-hours."]}}